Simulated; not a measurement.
{"series": "the reactions of one O vacancy (at O123, a vacancy of O) in a stack of amorphous SiO₂ on amorphous InGaZnO₄, by the reagent", "what_changes": "the reagent", "about": "These values are gathered from the members' own records, and the series may have further members that aren't given here. A pair of members is compared in the methods that have both. The methods disagree on it if two put it in opposite orders, each by more than any stated margin, and it's otherwise too close to tell if one is within that margin. Signs are counted likewise. A percentage is null where the mean size is within the margin. Agreement between methods doesn't show that they're right.", "quantities": [{"quantity": "the barrier from the start, in eV", "methods_and_checks": [{"for": ["H that leaves", "a proton that strips its H"], "about": "Plane-wave PAW DFT, with waves that fade out about a cutoff of 510 eV and end at 561, the one k-point (¼, ¼, ¼) and 0.01 eV of Gaussian smearing. A learned potential proposed each route, and r²SCAN and HSE06 each relaxed its ends and its elastic band, unless a member's note says otherwise. The other hybrids are single points on HSE06's path, and the other functionals on r²SCAN's. Each member has its own lowest route, so the partner atoms can differ, as well as what the series changes. A route has a start and an end. Each is this route's own local minimum, with the reactants or the products side by side, and their lowest form can lie well under it. Against 10 measured activation energies of H₂'s reaction with dangling bonds and of the H's loss, with zero-point terms, HSE06 was 0.35 eV off on average (16% of their size). That missed our marks, but beat predicting no change between like cases. The others' mean misses were: HISS 0.36 eV (17%), r²SCAN 0.39 eV (18%). At the Si and Ge of a channel, its barriers counted from H₂ in the gas were on average 0.33 eV too low (21%), and its energies to free an H atom 0.48 eV too high (18%). Some of the measured barriers count from H₂ dissolved in the oxide, which could move that first error by 0.1 eV (6%) either way. Those are all in Si, SiGe, SiC or SiO₂, and no other material's, passivant's or step's energy was checked."}, {"for": ["H₂"], "about": "Plane-wave PAW DFT, with waves that fade out about a cutoff of 510 eV and end at 561, the one k-point (¼, ¼, ¼) and 0.01 eV of Gaussian smearing. A learned potential proposed each route, and r²SCAN and HSE06 each relaxed its ends and its elastic band, unless a member's note says otherwise. The other hybrids are single points on HSE06's path, and the other functionals on r²SCAN's. Each member has its own lowest route, so the partner atoms can differ, as well as what the series changes. A route has a start and an end. Each is this route's own local minimum, with the reactants or the products side by side, and their lowest form can lie well under it. A site alone was relaxed once from the clean stack's structure, with no search for lower forms. Against 10 measured activation energies of H₂'s reaction with dangling bonds and of the H's loss, with zero-point terms, HSE06 was 0.35 eV off on average (16% of their size). That missed our marks, but beat predicting no change between like cases. The others' mean misses were: HISS 0.36 eV (17%), r²SCAN 0.39 eV (18%). At the Si and Ge of a channel, its barriers counted from H₂ in the gas were on average 0.33 eV too low (21%), and its energies to free an H atom 0.48 eV too high (18%). Some of the measured barriers count from H₂ dissolved in the oxide, which could move that first error by 0.1 eV (6%) either way. Those are all in Si, SiGe, SiC or SiO₂, and no other material's, passivant's or step's energy was checked."}], "members": [{"member": "H that leaves", "note": "The step is H in the O vacancy → the vacancy + H on a nearby anion, in a cell of charge +1. In r²SCAN another route's end, with the products placed otherwise, lies 1.00 eV under this one's, so the barrier from there is that much higher. The two paths differ in whether In26–O79, In30–O190 and In37–O130 change, so some of the functionals' spread may come from that.", "HSE06": 1.52, "HISS": 1.81, "r²SCAN": 1.4}, {"member": "H₂", "note": "The step is the O vacancy + H₂ → 2 H on its cations.", "HSE06": 0.71, "HISS": 0.82, "r²SCAN": 0.62, "r²SCAN+rVV10": 0.63, "RPBE": 0.6}, {"member": "a proton that strips its H", "note": "The step is H in the O vacancy + H on a nearby anion → the vacancy + H₂, in a cell of charge +2.", "HSE06": 0.58, "HISS": 0.68, "r²SCAN": 0.43}], "agreement": {"margin": 0.05, "all methods": {"on_each_member's_sign": {"agree": 3, "disagree": 0}, "on_each_pair's_order": {"agree": 3, "disagree": 0}}, "HISS against HSE06": {"on_each_member's_sign": {"agree": 3, "disagree": 0}, "on_each_pair's_order": {"agree": 3, "disagree": 0}, "mean_difference": 0.167, "mean_absolute_difference_as_percent_of_the_mean_size": 17.8, "mean_absolute_difference_in_changes_between_members_as_percent_of_their_mean_size": 20.2}, "r²SCAN against HSE06": {"on_each_member's_sign": {"agree": 3, "disagree": 0}, "on_each_pair's_order": {"agree": 3, "disagree": 0}, "mean_difference": -0.12, "mean_absolute_difference_as_percent_of_the_mean_size": 12.8, "mean_absolute_difference_in_changes_between_members_as_percent_of_their_mean_size": 6.4}}}, {"quantity": "the reverse barrier, in eV", "methods_and_checks": [{"for": ["H that leaves", "a proton that strips its H"], "about": "Plane-wave PAW DFT, with waves that fade out about a cutoff of 510 eV and end at 561, the one k-point (¼, ¼, ¼) and 0.01 eV of Gaussian smearing. A learned potential proposed each route, and r²SCAN and HSE06 each relaxed its ends and its elastic band, unless a member's note says otherwise. The other hybrids are single points on HSE06's path, and the other functionals on r²SCAN's. Each member has its own lowest route, so the partner atoms can differ, as well as what the series changes. A route has a start and an end. Each is this route's own local minimum, with the reactants or the products side by side, and their lowest form can lie well under it. Against 10 measured activation energies of H₂'s reaction with dangling bonds and of the H's loss, with zero-point terms, HSE06 was 0.35 eV off on average (16% of their size). That missed our marks, but beat predicting no change between like cases. The others' mean misses were: HISS 0.36 eV (17%), r²SCAN 0.39 eV (18%). At the Si and Ge of a channel, its barriers counted from H₂ in the gas were on average 0.33 eV too low (21%), and its energies to free an H atom 0.48 eV too high (18%). Some of the measured barriers count from H₂ dissolved in the oxide, which could move that first error by 0.1 eV (6%) either way. Those are all in Si, SiGe, SiC or SiO₂, and no other material's, passivant's or step's energy was checked."}, {"for": ["H₂"], "about": "Plane-wave PAW DFT, with waves that fade out about a cutoff of 510 eV and end at 561, the one k-point (¼, ¼, ¼) and 0.01 eV of Gaussian smearing. A learned potential proposed each route, and r²SCAN and HSE06 each relaxed its ends and its elastic band, unless a member's note says otherwise. The other hybrids are single points on HSE06's path, and the other functionals on r²SCAN's. Each member has its own lowest route, so the partner atoms can differ, as well as what the series changes. A route has a start and an end. Each is this route's own local minimum, with the reactants or the products side by side, and their lowest form can lie well under it. A site alone was relaxed once from the clean stack's structure, with no search for lower forms. Against 10 measured activation energies of H₂'s reaction with dangling bonds and of the H's loss, with zero-point terms, HSE06 was 0.35 eV off on average (16% of their size). That missed our marks, but beat predicting no change between like cases. The others' mean misses were: HISS 0.36 eV (17%), r²SCAN 0.39 eV (18%). At the Si and Ge of a channel, its barriers counted from H₂ in the gas were on average 0.33 eV too low (21%), and its energies to free an H atom 0.48 eV too high (18%). Some of the measured barriers count from H₂ dissolved in the oxide, which could move that first error by 0.1 eV (6%) either way. Those are all in Si, SiGe, SiC or SiO₂, and no other material's, passivant's or step's energy was checked."}], "members": [{"member": "H that leaves", "note": "The step is H in the O vacancy → the vacancy + H on a nearby anion, in a cell of charge +1. In r²SCAN another route's end, with the products placed otherwise, lies 1.00 eV under this one's, so the barrier from there is that much higher. The two paths differ in whether In26–O79, In30–O190 and In37–O130 change, so some of the functionals' spread may come from that.", "HSE06": 0.6, "HISS": 0.73, "r²SCAN": 0.51}, {"member": "H₂", "note": "The step is the O vacancy + H₂ → 2 H on its cations.", "HSE06": 0.92, "HISS": 1.19, "r²SCAN": 0.84, "r²SCAN+rVV10": 0.83, "RPBE": 0.51}, {"member": "a proton that strips its H", "note": "The step is H in the O vacancy + H on a nearby anion → the vacancy + H₂, in a cell of charge +2.", "HSE06": 0.1, "HISS": 0.18, "r²SCAN": 0.07}], "agreement": {"margin": 0.05, "all methods": {"on_each_member's_sign": {"agree": 3, "disagree": 0}, "on_each_pair's_order": {"agree": 3, "disagree": 0}}, "HISS against HSE06": {"on_each_member's_sign": {"agree": 3, "disagree": 0}, "on_each_pair's_order": {"agree": 3, "disagree": 0}, "mean_difference": 0.16, "mean_absolute_difference_as_percent_of_the_mean_size": 29.6, "mean_absolute_difference_in_changes_between_members_as_percent_of_their_mean_size": 23.2}, "r²SCAN against HSE06": {"on_each_member's_sign": {"agree": 3, "disagree": 0}, "on_each_pair's_order": {"agree": 3, "disagree": 0}, "mean_difference": -0.0667, "mean_absolute_difference_as_percent_of_the_mean_size": 12.3, "mean_absolute_difference_in_changes_between_members_as_percent_of_their_mean_size": 7.3}}}, {"quantity": "the reaction energy, in eV", "methods_and_checks": [{"for": ["H that leaves", "a proton that strips its H"], "about": "Plane-wave PAW DFT, with waves that fade out about a cutoff of 510 eV and end at 561, the one k-point (¼, ¼, ¼) and 0.01 eV of Gaussian smearing. A learned potential proposed each route, and r²SCAN and HSE06 each relaxed its ends and its elastic band, unless a member's note says otherwise. The other hybrids are single points on HSE06's path, and the other functionals on r²SCAN's. Each member has its own lowest route, so the partner atoms can differ, as well as what the series changes. A route has a start and an end. Each is this route's own local minimum, with the reactants or the products side by side, and their lowest form can lie well under it. Against 10 measured activation energies of H₂'s reaction with dangling bonds and of the H's loss, with zero-point terms, HSE06 was 0.35 eV off on average (16% of their size). That missed our marks, but beat predicting no change between like cases. The others' mean misses were: HISS 0.36 eV (17%), r²SCAN 0.39 eV (18%). At the Si and Ge of a channel, its barriers counted from H₂ in the gas were on average 0.33 eV too low (21%), and its energies to free an H atom 0.48 eV too high (18%). Some of the measured barriers count from H₂ dissolved in the oxide, which could move that first error by 0.1 eV (6%) either way. Those are all in Si, SiGe, SiC or SiO₂, and no other material's, passivant's or step's energy was checked."}, {"for": ["H₂"], "about": "Plane-wave PAW DFT, with waves that fade out about a cutoff of 510 eV and end at 561, the one k-point (¼, ¼, ¼) and 0.01 eV of Gaussian smearing. A learned potential proposed each route, and r²SCAN and HSE06 each relaxed its ends and its elastic band, unless a member's note says otherwise. The other hybrids are single points on HSE06's path, and the other functionals on r²SCAN's. Each member has its own lowest route, so the partner atoms can differ, as well as what the series changes. A route has a start and an end. Each is this route's own local minimum, with the reactants or the products side by side, and their lowest form can lie well under it. A site alone was relaxed once from the clean stack's structure, with no search for lower forms. Against 10 measured activation energies of H₂'s reaction with dangling bonds and of the H's loss, with zero-point terms, HSE06 was 0.35 eV off on average (16% of their size). That missed our marks, but beat predicting no change between like cases. The others' mean misses were: HISS 0.36 eV (17%), r²SCAN 0.39 eV (18%). At the Si and Ge of a channel, its barriers counted from H₂ in the gas were on average 0.33 eV too low (21%), and its energies to free an H atom 0.48 eV too high (18%). Some of the measured barriers count from H₂ dissolved in the oxide, which could move that first error by 0.1 eV (6%) either way. Those are all in Si, SiGe, SiC or SiO₂, and no other material's, passivant's or step's energy was checked."}], "members": [{"member": "H that leaves", "note": "The step is H in the O vacancy → the vacancy + H on a nearby anion, in a cell of charge +1. In r²SCAN another route's end, with the products placed otherwise, lies 1.00 eV under this one's, so the barrier from there is that much higher. The two paths differ in whether In26–O79, In30–O190 and In37–O130 change, so some of the functionals' spread may come from that.", "HSE06": 0.91, "HISS": 1.08, "r²SCAN": 0.89}, {"member": "H₂", "note": "The step is the O vacancy + H₂ → 2 H on its cations.", "HSE06": -0.21, "HISS": -0.37, "r²SCAN": -0.22, "r²SCAN+rVV10": -0.2, "RPBE": 0.09}, {"member": "a proton that strips its H", "note": "The step is H in the O vacancy + H on a nearby anion → the vacancy + H₂, in a cell of charge +2.", "HSE06": 0.48, "HISS": 0.5, "r²SCAN": 0.36}], "agreement": {"margin": 0.05, "all methods": {"on_each_member's_sign": {"agree": 2, "disagree": 1}, "on_each_pair's_order": {"agree": 3, "disagree": 0}}, "HISS against HSE06": {"on_each_member's_sign": {"agree": 3, "disagree": 0}, "on_each_pair's_order": {"agree": 3, "disagree": 0}, "mean_difference": 0.01, "mean_absolute_difference_as_percent_of_the_mean_size": 21.9, "mean_absolute_difference_in_changes_between_members_as_percent_of_their_mean_size": 29.5}, "r²SCAN against HSE06": {"on_each_member's_sign": {"agree": 3, "disagree": 0}, "on_each_pair's_order": {"agree": 3, "disagree": 0}, "mean_difference": -0.05, "mean_absolute_difference_as_percent_of_the_mean_size": 9.4, "mean_absolute_difference_in_changes_between_members_as_percent_of_their_mean_size": 9.8}}}]}